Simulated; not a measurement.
{"formula": "Cs2NpO2Cl4", "space_group": "I4/mmm", "property": "effective masses", "method": {"name": "r²SCAN+rVV10 without spin–orbit coupling or phonons, as the bare bands' conductivity masses, averaged over each edge's carriers at 300 K", "program": "The DFT code and BoltzTraP2 26.3.1"}, "notes": ["A carrier's mass is the harmonic mean over directions.", "The distance to the next band is the least at one k-point, among the states within 0.1 eV of the edge.", "A density-of-states mass is that of one band with both spins which would hold as many carriers.", "The moments are held in their order, which a real crystal may have lost at 300 K. Another order, even of nearly the same energy, can halve or double a heavy mass.", "Values are capped at 50 mₑ. A heavier mass is only rough, and the interpolation's noise can make it far too light.", "In reality an actinide's 5f bands are much changed by spin–orbit coupling and by correlation, which are left out, so the figures for any edge that is made of them are only a rough guide.", "Coordinates of k are in the reciprocal axes of the conventional cell.", "The remaining notes are on the crystal's structure and ground state.", "A partly filled 5f shell has several states in r²SCAN, and a calculation can end in one that is up to 0.1 eV per atom above the lowest, with another gap and another ranking of the magnetic orders.", "The ground state's moments on neptunium are the spins alone, without the orbital moments that spin–orbit coupling brings. The real moments on neptunium, and their order, may be quite different, or they may vanish.", "r²SCAN puts the filled 5f levels of neptunium too high and the empty ones too low, so the real gap may be much wider than r²SCAN's, as it was by 1.5 to 2 eV in our tests of three dioxides.", "With spin–orbit coupling a gap in r²SCAN+rVV10 is usually too narrow, so it needn't be nearer the real one than the gap without.", "r²SCAN+rVV10 can choose the wrong magnetic order, or give one to a crystal that really has none."], "caution": "Some of these results are doubtful; see the notes after them.", "structure": {"cell": {"a": 7.411, "c": 9.689}, "sites": [["Cs", "4d", 0, 0.5, 0.25], ["Np", "2a", 0, 0, 0], ["O", "4e", 0, 0, 0.182], ["Cl", "8h", 0.2523, 0.2523, 0]], "relaxed_in": "r²SCAN+rVV10", "starting_structure": "a calculated one, made by putting other elements into a structure from the Materials Project or the Crystallography Open Database and relaxing it with the learned potential PET-OMat"}, "values": {"electron_mass_mₑ": 7.1, "electron_masses_by_direction_mₑ": {"in the ab plane": 4.8, "along c": "over 50"}, "electron_density_of_states_mass_mₑ": 13, "effective_density_of_conduction_states_at_300_K_per_cm3": 1.2e+21, "conduction_bottom_at": "zone-boundary point k = (0.5, 0, 0.5)", "distance_to_the_next_conduction_band_of_its_spin_eV": 0.0, "distance_to_the_conduction_bottom_of_the_other_spin_eV": 0.42, "hole_mass_mₑ": "over 50", "hole_masses_by_direction_mₑ": {"in the ab plane": "over 50", "along c": "over 50"}, "hole_density_of_states_mass_mₑ": 27, "effective_density_of_valence_states_at_300_K_per_cm3": 3.5e+21, "valence_top_at": "zone-boundary point k = (0.5, 0.5, 0.5)", "distance_to_the_next_valence_band_of_its_spin_eV": 0.94, "distance_to_the_valence_top_of_the_other_spin_eV": 0.89}, "ground_state": {"method": "r²SCAN+rVV10", "program": "dft", "energy_above_hull_meV_per_atom": 14, "magnetic_order": "ferromagnetic", "kind_of_order_is_decided_in_this_method": false}, "notes_on_the_results": {"notes": ["Electrons, whose edge lies at the zone-boundary point k = (0.5, 0, 0.5): 4.76 mₑ in the ab plane and over 2800 along c, with a harmonic mean of 7.13. Their density-of-states mass, that of one band with both spins which would hold as many carriers as all their valleys do, is 13.0 mₑ. At the edge's own wavevector, the next band of its spin lies 0.18 eV higher. Among the states within 0.1 eV of the edge, that vertical distance falls to zero. The other spin's edge lies about 0.42 eV higher.", "The valence band comes within 0.02 eV of its top at the zone-boundary point k = (0.5, 0, 0.5) too.", "Holes, whose edge lies at the zone-boundary point k = (0.5, 0.5, 0.5): 8500 mₑ in the ab plane and 17000 along c, with a harmonic mean of 10000. Their band comes within 0.02 eV of that edge at the zone-boundary point k = (0.5, 0, 0.5), where the gap counts as direct. Their density-of-states mass, that of one band with both spins which would hold as many carriers as all their valleys do, is 26.8 mₑ. At the edge's own wavevector, the next band of its spin lies 1.16 eV lower. Among the states within 0.1 eV of the edge, that vertical distance falls to about 0.94 eV. The other spin's edge lies about 0.89 eV lower.", "HSE06 puts the valence top at Γ, so the holes' masses may differ from these.", "The gap of these bands, 1.36 eV, is well under HSE06's, 3.55, so their edges may be other states than the real ones, or have other shapes.", "The remaining notes are on the crystal's structure and ground state.", "The crystal lies 14 meV per atom above another structure of this formula, one built by analogy with a form of Cs₂UO₂Cl₄, in space group C2/m.", "The magnetic order is undecided, since the lowest states are too close to rank with confidence. The spins lie 7.1 Å or more apart and hardly couple, so they would be paramagnetic at all but the lowest temperatures.", "The gap depends on the order: in r²SCAN+rVV10 and on the same k-points, another state, with opposed spins and no net moment, has a gap that is 0.08 eV wider."], "on_the_method": {"known_error": "We have no test on magnets or on bands as narrow as its electrons' and holes', whose masses depend strongly on the functional, and whose real carriers often hop as small polarons."}}, "run_times": {"this_property": ["r²SCAN+rVV10 single point with band energies, 5 runs (9 atoms, 144 k-points, spin-polarised): from 9 s (bands at 27 k-points) to 73 s (bands at 320 k-points) on 16 vCPUs, summing to 3.5 min.", "BoltzTraP2, band interpolation and Boltzmann transport (9 atoms, 6 bands, 336 irreducible k-points): 7 s on 4 vCPUs (AMD EPYC).", "Together these used 56 vCPU-minutes."]}}